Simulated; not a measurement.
{"formula": "(NO2)AsF6", "space_group": "C2/m", "property": "spin–orbit splittings at the band edges", "method": {"name": "r²SCAN with spin–orbit coupling", "program": "dft", "known_error": "In our tests on 11 semiconductors with no atom heavier than tellurium, r²SCAN's split-off energies were typically 5% under the measured ones (in Carrier and Wei, arXiv:cond-mat/0403409), while its gaps are usually too narrow, and its spin splittings have had only one test against measurement (Sakano et al., arXiv:1205.3005)."}, "notes": ["The bands, and so the gap, were made self-consistent with spin–orbit coupling, with no atom moved.", "The crystal has an inversion, which with time reversal keeps every level twofold, so no band's spins are split.", "Coordinates of k are in the reciprocal axes of the conventional cell.", "The remaining notes are on the crystal's structure and ground state.", "In a crystal of molecules, the gap in r²SCAN+rVV10 was typically 35 to 45% narrower than by G₀W₀ in our tests."], "caution": "The crystal's structure or ground state is in some doubt; see the notes after the results.", "structure": {"cell": {"a": 6.436, "b": 7.062, "c": 5.337, "beta": 98.92}, "sites": [["As", "2a", 0, 0, 0], ["N", "2d", 0, 0.5, 0.5], ["O", "4i", 0.3421, 0, 0.5614], ["F", "4i", 0.2733, 0, 0.0439], ["F", "8j", -0.005, 0.1729, 0.7668]], "relaxed_in": "r²SCAN+rVV10", "starting_structure": "a calculated one from the Materials Project"}, "values": {"r²SCAN_gap_without_the_coupling_eV": 4.15, "r²SCAN_gap_with_the_coupling_eV": 4.15, "valence_top_at": "Γ", "conduction_bottom_at": "zone-boundary point k = (0, 1, 0)", "valence_spin_splitting_meV": 0, "valence_spin_splitting_coefficient_α_eV_Å": 0, "conduction_spin_splitting_meV": 0, "conduction_spin_splitting_coefficient_α_eV_Å": 0}, "ground_state": {"method": "r²SCAN+rVV10", "program": "dft", "energy_above_hull_meV_per_atom": 0, "magnetic_order": "none"}, "notes_on_the_results": {"notes": ["Without the coupling, neither edge is a threefold level that lies clear of the other bands, so no split-off energy is given.", "The remaining notes are on the crystal's structure and ground state.", "The crystal's relaxation moved far from the starting structure."]}, "run_times": {"this_property": ["r²SCAN single point, 2 runs (10 atoms): 6 s (75 k-points) and 8 s (360 k-points) on 4 vCPUs.", "r²SCAN single point with band energies, 2 runs (10 atoms, 75 k-points): 4 s (bands at 32 k-points) and 7 s (bands at 146 k-points) on 4 vCPUs.", "r²SCAN+SOC single point with band energies (10 atoms, 75 k-points, with a search for the band edges over many further k-points): 7 s on 16 vCPUs (AMD EPYC).", "Together these used 3.5 vCPU-minutes."]}}